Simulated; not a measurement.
{"formula": "Ag5Sb", "space_group": "C2/m", "property": "relaxed structure and formation energy", "method": {"name": "r²SCAN", "program": "dft", "known_error": "On alloys and other crystals with few anions or none in our tests, it missed measured formation enthalpies by 0.05 eV per atom and volumes by 1.5% on average. Its competing phases and elements may have used any of our builds. Put on one zero, their energies agreed within 0.13 meV per atom in nine of ten, but about one magnetic run in fifty ended in another state."}, "notes": ["A learned potential took the relaxation's first steps, and DFT finished it. No distortion of lower symmetry was looked for, except any that an order of spins or orbitals brings, so the crystal may be unstable against one.", "The values with spin–orbit coupling rest on a further run, with no atom moved. All the others leave it out.", "The hull is built from a list of measured and predicted phases of these elements, in the same method. Most of those were relaxed by a learned potential and then loosely by DFT, which in a few left the potential's cell as it was.", "In our tests the cohesive energies of 22 transition metals missed by 0.4 eV per atom on average, and a compound carries its elements' errors in proportion.", "The states at the Fermi level are averaged over about 0.1 eV.", "A label such as Ag1 counts that element's sites, in the structure's order.", "The formation energy is relative to fcc Ag and rhombohedral Sb."], "values": {"formation_energy_eV_per_atom": 0.058, "energy_above_hull_meV_per_atom": 58, "cohesive_energy_eV_per_atom": 2.76, "band_gap_eV": 0.0, "states_at_fermi_level_per_eV_per_atom": 0.31, "unenhanced_sommerfeld_coefficient_mJ_per_K2_per_mol_of_atoms": 0.72, "density_g_per_cm3": 9.78, "volume_Å3_per_atom": 18.7, "magnetic_order": "none", "formation_energy_with_spin_orbit_eV_per_atom": 0.06, "band_gap_with_spin_orbit_eV": 0.0, "states_at_fermi_level_with_spin_orbit_per_eV_per_atom": 0.31, "dimensions_of_bonding": 3, "is_polar": false, "nearest_neighbours_Å": {"Ag–Ag": 2.91, "Ag–Sb": 2.97}, "neighbours": {"Ag1": "10 Ag (4 at 2.95, 2 at 2.99 and 4 at 3.01 Å) and 2 Sb at 2.99 Å [cuboctahedron]", "Ag2": "10 Ag at 2.91 to 3.19 Å and 2 Sb at 2.98 Å [cuboctahedron]", "Ag3": "9 Ag at 2.91 to 3.06 Å and 3 Sb (2 at 2.97 and 1 at 3.05 Å) [cuboctahedron]", "Sb": "12 Ag at 2.97 to 3.05 Å [cuboctahedron]"}, "lowest_mixture_of_other_formulas": [{"formula": "Ag", "share_of_atoms": 0.833}, {"formula": "Sb", "share_of_atoms": 0.167}], "energy_above_that_mixture_meV_per_atom": 58}, "structure": {"cell": {"a": 5.099, "b": 9.17, "c": 5.037, "beta": 107.65}, "sites": [["Ag", "2a", 0, 0, 0], ["Ag", "4g", 0, 0.3263, 0], ["Ag", "4h", 0, 0.167, 0.5], ["Sb", "2d", 0, 0.5, 0.5]], "relaxed_in": "r²SCAN", "before_relaxation": {"source": "a calculated one from the Alexandria database", "space_group": "C2/m", "cell": {"a": 5.165, "b": 9.138, "c": 5.115, "beta": 107.02}, "sites": [["Ag", "2a", 0, 0, 0], ["Ag", "4g", 0, 0.3286, 0], ["Ag", "4h", 0, 0.1667, 0.5], ["Sb", "2d", 0, 0.5, 0.5]]}}, "notes_on_the_results": {"notes": ["Another structure of this formula, one from Alexandria in space group Cmmm, lies 19 meV per atom below the crystal. That structure has a formation energy of 0.038 eV per atom and 18.6 Å³ per atom, and is listed with 6 atoms in its primitive cell. On its own mesh of k-points, that structure's gap is zero in r²SCAN.", "No lower state came from starting with parallel or opposed spins."]}, "run_times": {"relaxation_and_ground_state": ["The learned potential PET-MAD, first guess at the structure, which DFT may not use (6 atoms): 13 s on 4 vCPUs (AMD EPYC).", "r²SCAN single point, 6 runs (6 atoms): from 13 s (288 k-points, light settings) to 38 s (864 k-points) on 4 vCPUs (Intel Xeon), summing to 2.2 min.", "r²SCAN single point, 4 runs (12 atoms, 144 k-points, spin-polarised, light settings): 8 to 17 s each on 16 vCPUs, summing to 50 s.", "r²SCAN relaxation, 2 runs (6 atoms): 6 s (392 k-points, 6 steps) and 14 s (864 k-points, 5 steps) on 16 vCPUs (AMD EPYC).", "r²SCAN single point with band energies (6 atoms, 432 k-points, bands at 631 k-points): 20 s on 16 vCPUs (Intel Xeon).", "r²SCAN single point with density of states (6 atoms, 192 k-points, 1,536-point k-mesh for the density of states): 13 s on 16 vCPUs (Intel Xeon).", "r²SCAN+SOC single point with density of states (6 atoms, 192 k-points, 1,536-point k-mesh for the density of states): 22 s on 16 vCPUs (AMD EPYC).", "Together these used 43 vCPU-minutes."]}}